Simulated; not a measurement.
{"formula": "Na2Te", "space_group": "Fm-3m", "property": "Seebeck coefficient against doping and temperature", "of": {"carriers": "holes"}, "method": {"name": "Boltzmann equation at a constant relaxation time, on r²SCAN's bands with spin–orbit coupling and without rVV10", "program": "The DFT code and BoltzTraP2 26.3.1", "known_error": "In our only tests with gaps over 1 eV in r²SCAN, on three oxides and TiCoSb, whose gaps reach 2.2 eV, it fell short of all 14 measured coefficients, typically by a third."}, "notes": ["BoltzTraP2 interpolated the bands from 62 k-points that symmetry leaves distinct, and misses further points near the edges by about 1 meV.", "Each mass is that of one parabolic band with as many holes and the same conductivity or Seebeck coefficient.", "While one sign of carrier conducts, the coefficient depends on how the relaxation time changes with energy, and not on its length. The second set of values has scattering in proportion to the density of states, which in doped crystals missed measurements by more, nearly always falling short, and sometimes had the wrong sign.", "Doping only moves the Fermi level in the static crystal's bands, which is crude at 10²¹ per cm³. Phonon drag and polarons are left out, and whether the crystal can be so doped or so heated isn't calculated.", "The remaining notes are on the crystal's structure and ground state.", "The gap in r²SCAN+rVV10 is typically 20 to 30% too narrow, by our tests.", "With spin–orbit coupling a gap in r²SCAN+rVV10 is usually too narrow, so it needn't be nearer the real one than the gap without."], "caution": "The crystal's structure or ground state is in some doubt; see the notes after the results.", "values": {"net_doping_per_cm3": [1e+18, 1e+19, 1e+20, 1e+21], "seebeck_coefficient_microvolt_per_K": {"300 K": [632, 434, 243, 94], "600 K": [734, 536, 340, 161], "900 K": [787, 589, 391, 202]}, "seebeck_coefficient_with_scattering_by_density_of_states_microvolt_per_K": {"300 K": [571, 374, 187, 49], "600 K": [668, 469, 274, 105], "900 K": [725, 526, 330, 147]}, "conductivity_over_relaxation_time_1e18_per_ohm_m_s": {"300 K": [0.016, 0.16, 1.5, 14], "600 K": [0.014, 0.14, 1.4, 14], "900 K": [0.013, 0.13, 1.3, 12]}, "fermi_level_below_the_valence_band_top_eV": {"300 K": [-0.12, -0.06, 0.0, 0.11], "600 K": [-0.31, -0.19, -0.07, 0.09], "900 K": [-0.52, -0.34, -0.16, 0.05]}, "conductivity_mass_in_electron_masses": {"300 K": [1.8, 1.8, 1.8, 2.0], "600 K": [2.0, 2.0, 2.0, 2.1], "900 K": [2.2, 2.2, 2.2, 2.3]}, "seebeck_mass_in_electron_masses": {"300 K": [2.9, 2.9, 3.0, 3.3], "600 K": [3.2, 3.2, 3.2, 3.4], "900 K": [3.2, 3.2, 3.2, 3.2]}, "highest_power_factor_over_relaxation_time_1e10_W_per_m_K2_s": {"300 K": 13, "600 K": 35, "900 K": 51}, "doping_at_that_power_factor_per_cm3": {"300 K": 1e+21, "600 K": 1e+21, "900 K": 1e+21}, "seebeck_coefficient_at_that_power_factor_microvolt_per_K": {"300 K": 94, "600 K": 161, "900 K": 202}, "with_a_coefficient_of_at_least_100_microvolt_per_K": {"highest_power_factor_over_relaxation_time_1e10_W_per_m_K2_s": {"300 K": 13}, "doping_at_that_power_factor_per_cm3": {"300 K": 9e+20}, "seebeck_coefficient_at_that_power_factor_microvolt_per_K": {"300 K": 101}}, "gap_of_these_bands_eV": 2.48}, "structure": {"cell": {"a": 7.24}, "sites": [["Na", "8c", 0.25, 0.25, 0.25], ["Te", "4a", 0, 0, 0]], "relaxed_in": "r²SCAN+rVV10", "starting_structure": "a measured one from the Crystallography Open Database"}, "ground_state": {"method": "r²SCAN+rVV10", "program": "dft", "energy_above_hull_meV_per_atom": 0, "magnetic_order": "none"}, "notes_on_the_results": {"notes": ["The bands have a gap of 2.48 eV, against a gap of 2.71 eV without spin–orbit coupling.", "Within 0.3 eV of their top, the valence bands have maxima at Γ (one valley, shared by 2 bands).", "The highest power factor is sought among the dopings of 10¹⁷ to 10²¹ per cm³ that give the coefficient the carriers' own sign, and leave the Fermi level within 0.5 eV of the gap. At 300, 600 and 900 K it is still rising at one of those limits. At 300 K its coefficient is under 100 μV/K in size, so the carriers' own conduction of heat would leave a poor thermoelectric.", "The remaining notes are on the crystal's structure and ground state.", "Learned potentials relaxed some other structures of this formula and put them higher, and DFT didn't calculate them, so one may still be lower."]}, "run_times": {"this_property": ["r²SCAN single point, 2 runs (3 atoms): 2 s (5×5×5 k-mesh) and 3 s (432 k-points) on 4 vCPUs (AMD EPYC).", "r²SCAN single point with band energies, 2 runs (3 atoms, 5×5×5 k-mesh): 3 s (bands at 29 k-points) and 3 s (bands at 2 k-points) on 4 vCPUs (AMD EPYC).", "r²SCAN+SOC single point with band energies, 3 runs (3 atoms, 5×5×5 k-mesh): from 5 s (bands at 8 k-points) to 8 s (bands at 60 k-points) on 4 vCPUs, summing to 19 s.", "BoltzTraP2, band interpolation and Boltzmann transport (3 atoms, 4 bands, 62 irreducible k-points): 5 s on 4 vCPUs (AMD EPYC).", "BoltzTraP2, band interpolation and search for valleys (3 atoms, 4 bands, 62 irreducible k-points): 3 s on 4 vCPUs (AMD EPYC).", "Together these used 2.5 vCPU-minutes."]}}